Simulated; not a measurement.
{"property": "how strain changes a hop's barrier", "host": "SiGe ordered as zinc blende", "formula": "SiGe", "defect": "an interstitial Au", "symbol": "Au_i", "method": "Plane-wave PAW DFT, in a supercell of 256 sites with one k-point away from Γ, Gaussian smearing of 0.01 eV and no symmetry, at 0 K and without vibrations, dispersion or spin–orbit coupling. The starts are the lowest form and the highest saddle of the lowest path for long-range travel that a search with elastic bands had found in r²SCAN, without strain and with an older build. r²SCAN relaxed the atoms to 0.005 eV/Å without strain, and to 0.01 at each strain of the series. The saddle, to twice those forces, came from a minimum-mode search that tested its curvature and order once but not its ends, and was mostly followed by relaxations across that mode and our own Newton steps along it. HSE06 and PBEsol each moved the atoms again, without strain. Each method has its own lattice and elastic constants, and its cutoff's middle is 450 eV in r²SCAN, 390 eV in HSE06 and 390 eV in PBEsol. Each relaxed cell was searched for lower electronic states. A strained one starts from the unstrained structure and magnetic order, so another form may come lower under strain. Dipoles come from the stress less the perfect supercell's, averaged over the defect's own symmetry. Charged formation energies have Kumagai and Oba's correction, with r²SCAN's static permittivity and its slope in the strain. Their dipoles take the band edge's own slope, in place of the program's estimated offset. A barrier is a plain difference of energies.", "known_error": "This kind missed its check against measurements. The main methods missed five measured migration volumes, all small, by 93% of their mean size on average. Only one was in a host with a gap, germanium, where r²SCAN has the right sign but over twice the size. No saddle's anisotropy was checked. A migration volume can depend on the supercell's size, mostly in oxides and Ge. In r²SCAN a larger supercell changed 13 of 77 migration volumes by over 10% and 0.5 Å³, with a median of 19% among those. Ten of them were among the 32 in oxides, and two among the five in Ge.", "definitions": "Strain and stress are positive in tension. The conventional cell's a lies along x and its b in the plane of x and y, and tensors are listed as xx, yy, zz, yz, xz and xy. The elastic dipole is minus the formation energy's slope in the strain, with the atoms' chemical potentials fixed. The relaxation volume is that energy's slope in the pressure, where 1 Å³ is 6.24 meV/GPa. It's the crystal's change of volume at a fixed number of sites. An atom's listed neighbours are only its nearest, and may leave out bonds that are over about a tenth longer. A charged defect's values depend on where its electrons go, and have the Fermi level tied to the valence band's top unless they name the conduction band. Where a strain splits either edge, dipoles and slopes take its mean. The barrier is the saddle's energy over the lowest form's, which needn't lie beside it, and leaves out the defect's formation. The migration dipole is the saddle's less the mean over the lowest form's orientations, and a positive migration volume means that pressure raises the barrier. Under biaxial strain the crystal is a film on the named plane with a free face, and under uniaxial stress a bar along the named direction with free sides, both by linear elasticity. Slopes are for the printed orientation under each equivalent plane or direction. The series takes at each sign the one that lowers the energy most, as if the defect could turn, and does so for the form and the saddle separately, so it gives the easiest copy of this hop, which needn't be enough for long-range travel. The barrier's slopes hold only while a strain splits the lowest form's orientations by less than kT.", "notes": ["In its lowest form the added Au has taken a site of Si, and the atom between the sites is the Si that it ousted.", "Another form lay within 0.15 eV of the lowest, and could fall below it under strain.", "Another path's top lay within 0.15 eV of this saddle, and could come lower under strain.", "This charge needn't be the stable one at a given Fermi level.", "At a biaxial strain of +1% in r²SCAN, the lowest form may have changed its form, as an atom moved 0.52 Å.", "At a biaxial strain of +2% in r²SCAN, the lowest form may have changed its form, as an atom moved 0.56 Å.", "At a uniaxial strain of +1% in r²SCAN, the lowest form may have changed its form, as an atom moved 0.53 Å."], "host_crystal": {"space_group": "F-43m", "a_b_c_Å": {"r²SCAN": [5.547, 5.547, 5.547], "HSE06": [5.551, 5.551, 5.551], "PBEsol": [5.54, 5.54, 5.54]}, "volume_per_atom_Å3": {"r²SCAN": 21.33, "HSE06": 21.38, "PBEsol": 21.25}, "bulk_modulus_GPa": {"r²SCAN": 84, "HSE06": 85, "PBEsol": 81}, "elastic_constants_in_r²SCAN_GPa": {"C11": 149, "C12": 52, "C44": 77}, "band_gap_eV": {"r²SCAN": 0.77, "HSE06": 1.1, "PBEsol": 0.46}, "gap_under_pressure_meV_per_GPa": {"r²SCAN": -17.5, "HSE06": -17.6, "PBEsol": -19.4}}, "lowest_form": {"charge": -1, "net_spin_μB": 0, "structure_in_r²SCAN": {"point_group_within_0.04_Å": "3m", "in_words": "One Au has 1 Si at 2.30 Å, 1 Ge at 2.37 Å and 3 Ge at 2.64 Å, and lies 0.38 Å from a site of Si, which in the perfect crystal has 4 neighbours at a mean 2.40 Å. One Si lies between the sites, with 1 Au at 2.30 Å, 3 Ge at 2.60 Å and 3 Si at 2.65 Å. The host's other largest moves are Ge by 0.34 Å.", "nearest_atoms_Å": ["Si 0.67 -0.67 0.67", "Au -0.67 0.67 -0.67", "Ge -2.03 2.03 -2.03", "Ge 0.99 1.89 0.99", "Ge 0.99 -0.99 -1.89", "Ge -1.89 -0.99 0.99", "Si 2.37 -2.36 -0.45", "Si -0.45 -2.36 2.36", "Si 2.37 0.45 2.36"]}, "Bader_charges_and_volumes_in_r²SCAN": "Au -0.88 e and 27.0 Å³; Si +0.40 e and 15.3 Å³; the perfect host's Ge -0.35 e and 23.4 Å³; the perfect host's Si +0.35 e and 19.2 Å³", "elastic_dipole_eV": {"r²SCAN": [9.7, 9.7, 9.7, -3.5, 3.5, -3.5], "HSE06": [9.9, 9.9, 9.9, -3.5, 3.5, -3.5], "PBEsol": [8.7, 8.7, 8.7, -2.8, 2.8, -2.8]}, "relaxation_volume_Å3": {"r²SCAN": 18.4, "HSE06": 18.5, "PBEsol": 17.2}, "relaxation_volume_with_the_Fermi_level_at_the_conduction_band_Å3": {"r²SCAN": 21.2, "HSE06": 21.4, "PBEsol": 20.3}}, "saddle": {"charge": -1, "net_spin_μB": 0, "structure_in_r²SCAN": {"point_group_within_0.04_Å": "3m", "in_words": "One Au lies between the sites, with 3 Si at 2.45 Å and 3 Ge at 2.55 Å.", "nearest_atoms_Å": ["Au 0.00 0.00 0.00", "Si 2.31 -0.58 -0.58", "Si -0.58 2.31 -0.58", "Si -0.58 -0.58 2.31", "Ge 0.98 0.98 -2.14", "Ge 0.98 -2.14 0.98", "Ge -2.14 0.98 0.98"]}, "Bader_charges_and_volumes_in_r²SCAN": "Au -0.87 e and 22.0 Å³", "elastic_dipole_eV": {"r²SCAN": [10.0, 10.0, 10.0, -5.6, -5.6, -5.6], "HSE06": [9.9, 9.9, 9.9, -5.7, -5.7, -5.7], "PBEsol": [8.8, 8.8, 8.8, -5.3, -5.3, -5.3]}, "relaxation_volume_Å3": {"r²SCAN": 18.9, "HSE06": 18.6, "PBEsol": 17.4}, "relaxation_volume_with_the_Fermi_level_at_the_conduction_band_Å3": {"r²SCAN": 21.8, "HSE06": 21.4, "PBEsol": 20.5}}, "hop": {"largest_moves_between_its_ends": "Au by (-1.6, -1.6, -1.2) Å", "barrier_eV": {"r²SCAN": 0.66, "HSE06": 0.88, "PBEsol": 0.65}, "migration_dipole_eV": {"r²SCAN": [0.3, 0.3, 0.3, -5.6, -5.6, -5.6], "HSE06": [0.0, 0.0, 0.0, -5.7, -5.7, -5.7], "PBEsol": [0.1, 0.1, 0.1, -5.3, -5.3, -5.3]}, "migration_volume_Å3": {"r²SCAN": 0.6, "HSE06": 0.1, "PBEsol": 0.2}, "slopes_of_the_barrier": {"meV_per_%_of_biaxial_strain": {"(0 0 1), (0 1 0), (1 0 0)": {"r²SCAN": -4, "HSE06": 0, "PBEsol": -1}}, "meV_per_%_of_strain_under_uniaxial_stress": {"[1 1 0], [0 1 1], [1 0 1]": {"r²SCAN": 56, "HSE06": 59, "PBEsol": 55}, "[1 -1 0], [1 0 -1], [0 1 -1]": {"r²SCAN": -59, "HSE06": -59, "PBEsol": -56}}}, "classical_rates_with_an_assumed_prefactor_of_1e13_per_s": {"at_400_°C": {"log10_of_hops_per_s": {"r²SCAN": 8.0, "HSE06": 6.4, "PBEsol": 8.1}, "factor_at_1_GPa_of_pressure": {"r²SCAN": 0.94, "HSE06": 0.99, "PBEsol": 0.98}, "range_of_the_methods_in_decades": 1.7}, "at_1000_°C": {"log10_of_hops_per_s": {"r²SCAN": 10.4, "HSE06": 9.5, "PBEsol": 10.4}, "factor_at_1_GPa_of_pressure": {"r²SCAN": 0.97, "HSE06": 1.0, "PBEsol": 0.99}, "range_of_the_methods_in_decades": 0.9}}}, "agreement_of_the_methods": "Each of the defect's volumes and slopes has 3 methods. Of the 7 that aren't close to zero, they agree on every sign, and their range is a median 7% of the largest size.", "series_in_r²SCAN": {"hydrostatic_pressure": {"volume_change_%": [-1.5, 0.0, 1.5], "pressure_GPa": [1.31, 0.0, -1.22], "lowest_form": {"mean_distance_from_Au_to_its_1_nearest_Si_Å": [2.302, 2.304, 2.307]}, "saddle": {"mean_distance_from_Au_to_its_3_nearest_Si_Å": [2.442, 2.449, 2.456]}, "barrier_eV": [0.666, 0.662, 0.657]}, "biaxial_strain_on_(0 0 1)_unless_another_is_named": {"strain_%": [-2.0, -1.0, 0.0, 1.0, 2.0], "stress_GPa": [-3.53, -1.7, 0.0, 1.59, 3.07], "volume_change_per_unit_strain": 1.3, "lowest_form": {"mean_distance_from_Au_to_its_1_nearest_Si_Å": [2.304, 2.304, 2.304, 2.321, 2.322]}, "saddle": {"mean_distance_from_Au_to_its_3_nearest_Si_Å": [2.44, 2.446, 2.449, 2.458, 2.476]}, "barrier_eV": [0.617, 0.649, 0.662, 0.667, 0.65]}, "uniaxial_stress_along_[1 1 0]_unless_another_is_named": {"strain_%": [-1.0, 0.0, 1.0], "stress_GPa": [-1.63, 0.0, 1.55], "volume_change_per_unit_strain": 0.63, "lowest_form": {"direction": ["[1 1 0]", null, "[1 -1 0]"], "mean_distance_from_Au_to_its_1_nearest_Si_Å": [2.307, 2.304, 2.325]}, "saddle": {"direction": ["[1 1 0]", null, "[1 -1 0]"], "mean_distance_from_Au_to_its_3_nearest_Si_Å": [2.449, 2.449, 2.462]}, "barrier_eV": [0.642, 0.662, 0.644]}}, "run_times": ["r²SCAN relaxation and search for lower states of the perfect supercell, in the DFT code (256 atoms): 131 s on 32 vCPUs (AMD EPYC).", "r²SCAN relaxation and search for lower states, in the DFT code (257 atoms): 327 s on 32 vCPUs (AMD EPYC).", "r²SCAN relaxations and searches for lower states under strain of the perfect supercell, in the DFT code, 4 runs (256 atoms): 213 to 426 s each on 32 vCPUs (AMD EPYC).", "r²SCAN relaxations and searches for lower states under strain, in the DFT code (257 atoms): 1,745 s on 32 vCPUs (AMD EPYC).", "r²SCAN saddle search and search for lower states, in the DFT code (257 atoms): 1,152 s on 32 vCPUs (AMD EPYC).", "r²SCAN saddle searches and searches for lower states under strain, in the DFT code (257 atoms): 1,815 s on 32 vCPUs (AMD EPYC).", "HSE06 relaxation and search for lower states of the perfect supercell, in the DFT code (256 atoms): 55 s on one H200.", "HSE06 relaxation and search for lower states, in the DFT code (257 atoms): 1,269 s on 32 vCPUs (AMD EPYC).", "HSE06 saddle search and search for lower states, in the DFT code (257 atoms): 4,755 s on 32 vCPUs (AMD EPYC).", "PBEsol relaxation and search for lower states of the perfect supercell, in the DFT code (256 atoms): 169 s on 16 vCPUs (AMD EPYC).", "PBEsol relaxation and search for lower states, in the DFT code (257 atoms): 157 s on 16 vCPUs (AMD EPYC).", "PBEsol saddle search and search for lower states, in the DFT code (257 atoms): 574 s on 16 vCPUs (Intel Xeon)."]}